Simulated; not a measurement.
{"material": "amorphous SiO₂/largely crystalline HfO₂ with an oxide layer of 75% B and 25% Nb", "family": "dipole layers between amorphous silica and largely crystalline hafnia", "design": {"dopant": "Nb", "codopant": "B", "share": 75}, "added_cations_1e14_per_cm2": {"B": 5.44, "Nb": 1.81}, "method": "Learned potentials made this structure. NEP89 quenched the two films, and PET-MAD relaxed them, and then, with every mass set to 25 u, melted the middle of the stack at 5000 K, held it at 3200 K for 4.5 ps, cooled it to 1400 K in 9 ps and then to 100 K, and relaxed it. r²SCAN in our DFT code at 500 eV (PAW, Γ point, dipole correction) then relaxed it for up to 12 steps, towards 0.12 eV/Å. Atoms tagged 0 stayed where the potentials put them, and those tagged 2 moved as one body. The undoped stacks' and crystalline oxides' values were calculated beforehand in our DFT code, with the same PAW files. A threshold shift is the vacuum step of a blank, which is the same stack with a layer of HfO₂, less this stack's.", "check_against_measurements": {"summary": "This method missed its check against measured shifts twice. At first, against the stack with no layer, only three of La, Al, Y, Mg and Sc had the right sign, where four were asked. The blank was brought in after that, and Ti, Ta, Sr and three lanthanides were tried, the last with Y standing in for them in the melt. Differences between layers were then 0.32 V off (root mean square), where 0.25 was allowed and predicting no change gives 0.44. Against the blank, ten of the 11 shifts were too negative, and two of the three measured as positive weren't reproduced. The most negative shift was about twice the largest reported for it, and for the four new elements with negative measured shifts, differences were no better than predicting none. So the check supports a large change's direction, and not its size. Most measured doses are unknown, and two values are inferred from abstracts. The other elements, and the gap, thickness and energy, are unchecked.", "properties": {"threshold shift": {"bar": "missed, with differences between layers 0.32 V off, where 0.25 was allowed and predicting no change gives 0.44, and two of three measured positive shifts not reproduced", "least_change_taken_as_resolved": "0.75 V"}}}, "limits": "There is no silicon channel, gate metal or fixed charge, and the layer was put at the interface by hand. The potentials have no explicit long-range electrostatics. PET-MAD's energies favour large dipoles more than r²SCAN's do, so it probably exaggerates differences between layers. The slab's free faces can set its gap. The melt's height is fixed by an assumed volume for each oxide, which the added thickness mostly repeats.", "zero_of_the_shifts": "The blank only adds HfO₂ to HfO₂, which should shift nothing, yet its vacuum step lies 0.26 ± 0.05 V from that of the stack with no layer, for an unknown cause. So the zero of these shifts is unsure by about that much, and those from the blank were mostly more negative than the measured ones. This layer's mean shift is negative from the blank and positive from the stack with no layer, so the calculation doesn't show which way it moves a threshold.", "cells": 126, "threshold_shift_V": {"mean": -0.099, "standard_error": 0.079}, "added_thickness_angstrom": {"mean": 2.478, "standard_error": 0.025}, "slab_gap_r2SCAN_plus_HSE06_opening_eV": {"mean": 4.386, "standard_error": 0.056}, "energy_per_cation_from_crystalline_oxide_eV": {"mean": 0.117, "standard_error": 0.031}, "single_cells_shifts_V": [-0.47, -0.52, -0.91, -0.92, -1.14, 2.42, -0.43, -0.54, 1.16, -0.84, 0.4, -0.2, -0.65, -0.7, 0.39, -0.22, -1.91, -0.09, 2.29, 0.23, 0.29, 0.69, 2.39, -0.4, -0.28, 0.04, -0.5, -0.03, 0.24, -0.42, 0.68, -0.06, -0.21, 0.4, -0.62, -0.83, -1.59, 0.1, 1.77, 0.47, 1.75, 0.64, -0.48, -0.39, -1.25, 0.11, -1.23, 0.45, 0.31, 0.48, 0.42, -1.21, 0.71, 0.27, -0.3, 0.28, -1.04, -0.25, -1.43, -0.74, 0.14, -0.14, -0.6, -0.67, -0.1, -0.73, 0.91, 0.89, -0.97, -0.15, -1.21, -0.21, -0.19, -0.18, -0.04, -0.96, 0.08, -1.95, 1.4, -0.91, -0.62, 1.6, 0.51, -0.94, -0.23, -0.94, 0.37, 0.73, 0.5, 0.36, -0.14, 1.7, 1.98, 2.45, -0.48, -0.1, -0.7, 1.12, -1.67, -0.45, -1.13, -0.38, 0.27, -0.27, -0.35, -0.43, 1.21, 0.16, -0.9, -0.04, -0.13, -0.82, -0.84, 0.68, 0.14, -1.03, -0.87, -0.35, -1.0, 0.06, -0.21, -1.09, -0.34, -0.02, 0.41, -1.34], "report": "Means over 126 cells, each ± its standard error. Learned potentials melted, quenched and relaxed them, and r²SCAN relaxed their middles further.\nLeft out: 2 because the gap was under 0.2 eV.\nThreshold shift from the blank: −0.10 ± 0.08 V. Single cells scatter by 0.89 V, with quartiles of −0.70, −0.20 and +0.37 V.\nThat is a dipole of −0.04 ± 0.03 D for each added cation, counted positive where the hafnia's side is positive.\nFrom the stack with no layer, the shift would be +0.17 ± 0.08 V. The check against measurements didn't settle which zero is better. The two zeros give opposite signs here.\nFormal ionic charges on the same atoms, with no electronic screening, would give +0.11 ± 0.30 V from the blank.\nIn 4 of the cells, HSE06 at fixed atoms moves the shift by −0.03 ± 0.01 V. That isn't included.\nNo measured shift was compared for B.\nNo measured shift was compared for Nb.\nB: effective coordination number 3.0, with B–O bonds of 1.37 Å. Of its oxygens, 29% also bind Si and 54% Hf. Its depths have a standard deviation of 2.0 Å.\nNb: effective coordination number 4.5, with Nb–O bonds of 1.91 Å. Of its oxygens, 18% also bind Si and 64% Hf. Its depths have a standard deviation of 1.5 Å.\nAgainst the stack with no layer, Si–O–Si bridges change by −0.1 ± 0.2 a cell, and oxygens on just one Si by +0.4 ± 0.3. Against the blank, whose HfO₂ itself opens about two bridges, they change by +1.9 ± 0.2 and −3.7 ± 0.3.\nThickness added to the stack with no layer: +2.48 ± 0.03 Å. The melt was held 2.35 Å taller, by an assumed 32.3 Å³ for each added cation with its oxygen, so this thickness mostly repeats an input.\nGap of the whole slab: 4.39 ± 0.06 eV, against 5.09 in the blank. It is r²SCAN's mean of 3.29 eV, plus the 1.10 eV that HSE06 adds in 4 of the cells.\nIn r²SCAN the highest filled state lies 95% on O, with 38% in the two unmelted outer layers. In r²SCAN the lowest empty state lies 57% on Nb, 33% on O, 9% on Hf, with 6% in the two unmelted outer layers. A state's shares are as our DFT code divides it among the atoms, and another division would give other shares.\nEnergy to take in a cation from B₂O₃ (space group 152, relaxed in r²SCAN in VASP) and Nb₂O₅ (space group 15, relaxed in r²SCAN in VASP): +0.12 ± 0.03 eV. It includes what the fast quench leaves in the glass.\nr²SCAN's root mean square force on the melted atoms was 0.19 eV/Å before it relaxed them. The largest force left in a cell has a median of 0.10 eV/Å, and is at most 11.52.", "run_times": ["melt and quench of 2 cells with the learned potential PET-MAD, 64 runs (166 atoms): 2,622 to 7,358 s each on 4 vCPUs (AMD EPYC, Intel Xeon).", "r²SCAN relaxation in our DFT code, 128 runs (166 atoms): 108 to 1,376 s each on 16 vCPUs (AMD EPYC, Intel Xeon).", "HSE06 single point in our DFT code, 4 runs (166 atoms): 600 to 848 s each on 16 vCPUs (AMD EPYC, Intel Xeon)."]}